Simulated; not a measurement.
{"subject": "A step of wet etching: the Si–Si bond of SiH(SiH₃)(OH)–SiH₃, attacked in water by HO₂⁻, as an oxidant, with 3 further water molecules", "context": "The cluster is a free molecule that stands for one site of silicon, with no lattice to hold it. The etchant is met in the SC-1 clean. Clusters and etchants are crossed systematically, so this needn't be a workable etch, and one step's rate isn't a film's etch rate.", "cluster_smiles": "O[SiH:1]([SiH3])[SiH3:2]", "etchant_smiles": "[O-:3][OH:4]", "numbered_atoms": "1 is the centre, 2 leaves it, and 3 or an atom like it attacks, and parts from 4. Protons on N, O, S and halogens are free to move, so the names are of the starting forms.", "total_charge": -1, "method": {"search": "A learned potential (OrbMol-v2), with a correction for the solvent that we fitted to DFT, searched at random for the complexes, intermediates and saddles, with protons passing directly or by way of the other molecules. It kept only paths on which the named etchant breaks the named bond, though a water may bind the centre too, and which leave the cluster's other bonds whole. So an attack by another of the molecules, on another bond or on a capping group may be faster. Most of that search ran on a quicker network that we taught to copy the potential, which then refined the lowest. All structures are closed shells, so no path by way of radicals, or of the solid's own electrons and holes, was searched.", "structures_and_vibrations": "B3LYP-D4 in PySCF, in a C-PCM continuum of water with SMD's radii (but at least 2 Å for metals), then converged the lowest candidates, followed each saddle downhill to both its ends by relaxations in short steps, and gave the vibrations, by differences of its forces. Its basis is def2-SVP on H to F, and def2-TZVP on heavier atoms without the main groups' f functions, with diffuse functions on N, chalcogens and halogens. Every structure, vibration and energy here is from DFT or beyond. ", "energies": "Final energies are single points by PySCF, in the def2-TZVPD basis with density fitting, in SMD's continuum of water at 25 °C, with SMD18's radii for Br and I and at least 2 Å for each metal. Elements past Kr have def2's scalar-relativistic core potentials, and there is no other relativity, no spin–orbit coupling and no counterpoise correction. The second continuum is C-PCM, with 1.2 times the van der Waals radii (1.32 Å for H, and at least 2.4 Å for metals) and no surface tensions. The values in a vacuum are on the same structures. There most ions with two or more negative charges don't bind their last electrons, which only the basis holds in. CCSD(T) is a composite estimate of its basis limit in a vacuum, with ωB97M-V's solvation energy added: Hartree–Fock in quadruple zeta, MP2's correlation extrapolated from triple and quadruple zeta (both by PySCF), and Psi4's DLPNO-CCSD(T) less its local MP2 in triple zeta, with its normal cut-offs, but for a tight one on pairs and looser ones on triples. The bases are jun-cc-pV(n+d)Z for H, B to F and Al to Cl, cc-pwCVnZ for the d block, and aug-cc-pwCVnZ less its highest diffuse shell for the heavier p block, with core potentials from Cu on. The d block's outer cores and the heavier p block's d shells are correlated, and other cores are frozen. On 14 small reactions of ours, the local approximation was 0.014 eV (0.6% of their mean size) from canonical CCSD(T) on average, and at most 0.04 eV (3%), and bound every complex a little too weakly.", "charges_and_bond_orders": "Charges, Wiberg's bond orders (both in intrinsic atomic orbitals) and frontier levels are ωB97M-V's in SMD. Atoms are numbered by their lines in that point's own structure, and angles are in degrees.", "free_energies": "A free energy adds to each method's energy the zero-point and thermal terms of a rigid rotor and harmonic oscillator, with Grimme's free-rotor entropy for soft modes, at 1 mol/L. Each state is the lowest arrangement that was found for it, with no symmetry number or entropy of conformers, so values are for one bond. Changes of conformer and of hydrogen bonds, the moves of protons away from an intermediate's centre or within the reactants' and products' complexes, and a metal's uptake of water are all taken to be fast.", "barriers_and_rates": "The barrier is the largest rise in free energy along the path, from the separate reactants, their complex, or any intermediate that is reached before that rise's top. B3LYP-D4, with estimated thermal terms, judges which minima off the path are so reached. But where such a minimum seemed deep enough to raise the barrier, and its way in lay within about 30 kJ/mol of that top, ωB97M-V at 25 °C settles it for all methods. Every method's barrier is along the path that is lowest by ωB97M-V, which needn't be its own lowest. Rates are Eyring's, with no tunnelling or recrossing. The continuum is that of pure water at 25 °C at every temperature, which is a rough stand-in for a hot or concentrated bath, and its own entropy is counted in the energy. Bringing molecules together costs a gas's entropy here, so a barrier from the separate reactants probably grows too fast with temperature, by roughly 15 kJ/mol in 100 K, and these rates give no reliable activation energy."}, "known_errors": "These calculations missed their check against measurements, in every method. On 31 measured rates of molecules in water, ωB97M-V's barriers are 13 kJ/mol (17%) off on average, which is over a hundredfold in rate. It orders 49 of 53 clearly different pairs of molecules' rates rightly, but its differences are about as far off as the measured ones are large. Against 19 etch rates of Si, Ge and their compounds, each taken as one site's barrier, it's 27 kJ/mol (30%) off, and orders only 16 of 21 clear pairs rightly, so it doesn't predict selectivities. Its 22 activation energies are 30 kJ/mol (51%) too low on average. No molecule tested an oxidation, fluoride's attack on Si, or any bond of Si or Ge but Si–O, and nothing tested HfO₂, ZrO₂, a low-k film or any III–V compound but AlN. For Si–Si and Si–H bonds, ωB97M-V's barriers are 4 kJ/mol (5%) off on average against five etch rates of silicon, in baths with no oxidant. In our oxidations by peroxides, ωB97M-V is on average 14 kJ/mol (about 12% of the barrier) above CCSD(T) at 100 highest saddles whose O–O is over 1.7 Å, by up to 49, but on average level with it at 292 shorter ones. So a barrier with a long O–O is probably too high, and its choice between two mechanisms with unlike O–O lengths is unreliable. The products' complex is the lowest oxidised form that was found, which may lie further steps beyond the last saddle. In our own tests, three new searches in place of the one, with an earlier and less thorough way of following them up, moved 102 barriers by 4 kJ/mol (6%) on average, 13 of them by over 10, and by at most 26. Converging and vibrating the structures again in a triple-zeta basis on every atom moved 21 smaller cases' barriers by 1.2 kJ/mol (1.4%) on average, and by at most 4. The forces leave out the grid's response. Adding it, on a finer grid, moved 34 structures' free energies by 0.3 kJ/mol on average (0.4% of a typical barrier), and by at most 3.", "separate_reactants": {"about": "The zero of every level is the cluster alone at 1 mol/L, and the etchant together with its waters at 1 mol/L, each in the continuum. The etchant's waters are arranged as in a further search, for forms with fewer hydrogen bonds, whose softer vibrations lower the free energy. ", "cluster": {"centre": "Si2", "centre's_charge": 0.7, "centre's_neighbours": [{"atoms": "Si2–Si4", "group": "SiH₃, which leaves", "length_ang": 2.355, "bond_order": 0.96, "charge": 0.35}, {"atoms": "Si2–O1", "group": "OH", "length_ang": 1.676, "bond_order": 0.74, "charge": -0.91, "hydrogen_bonds_accepted": 0, "angle_from_the_leaving_atom": 112}, {"atoms": "Si2–Si3", "group": "SiH₃", "length_ang": 2.355, "bond_order": 0.96, "charge": 0.35, "angle_from_the_leaving_atom": 110}, {"atoms": "Si2–H6", "group": "H", "length_ang": 1.486, "bond_order": 0.93, "charge": -0.14, "angle_from_the_leaving_atom": 109}], "highest_filled_eV": -9.28, "lowest_empty_eV": 0.769}, "etchant_with_its_waters": {"molecules": "HO₂⁻ + 3 H₂O", "highest_filled_eV": -8.871, "imaginary_modes_counted_as_real_per_cm": ["54i"]}}, "mechanism": "oxidation in several steps", "lowest_path_found": [{"point": "the reactants' complex", "molecules": "Si₃H₇O⁻ + H₂O₂ + 3 H₂O", "free_energy_at_25_C_kJ_per_mol": {"ωB97M-V": -0.6, "PBE0-D3(BJ)": -5.3, "r²SCAN-D4": -7.5, "LC-ωPBE-D3(BJ)": 1.2, "CCSD(T)": -0.9, "ωB97M-V in C-PCM": -5.9}, "energy_without_thermal_terms_by_ωB97M-V_kJ_per_mol": -68.7, "centre": "Si2", "centre's_charge": 0.71, "centre's_neighbours": [{"atoms": "Si2–Si4", "group": "SiH₃, which leaves", "length_ang": 2.36, "bond_order": 0.94, "charge": 0.32}, {"atoms": "Si2–O1", "group": "O", "length_ang": 1.622, "bond_order": 0.88, "charge": -1.01, "hydrogen_bonds_accepted": 3, "angle_from_the_leaving_atom": 112}, {"atoms": "Si2–Si3", "group": "SiH₃", "length_ang": 2.362, "bond_order": 0.94, "charge": 0.31, "angle_from_the_leaving_atom": 108}, {"atoms": "Si2–H11", "group": "H", "length_ang": 1.501, "bond_order": 0.88, "charge": -0.18, "angle_from_the_leaving_atom": 106}]}, {"point": "saddle 1", "what": "Between the two ends of its descents, Si2–O5 forms.", "unstable_mode_per_cm": "89i", "that_mode_mostly_changes": ["Si2–O5"], "free_energy_at_25_C_kJ_per_mol": {"ωB97M-V": 27.5, "PBE0-D3(BJ)": 33.2, "r²SCAN-D4": 25.6, "LC-ωPBE-D3(BJ)": 36.8, "CCSD(T)": 33.2, "ωB97M-V in C-PCM": 21.0}, "energy_without_thermal_terms_by_ωB97M-V_kJ_per_mol": -50.0, "centre": "Si2", "centre's_charge": 0.73, "centre's_neighbours": [{"atoms": "Si2–Si4", "group": "SiH₃, which leaves", "length_ang": 2.347, "bond_order": 0.94, "charge": 0.33}, {"atoms": "Si2–O1", "group": "OH", "length_ang": 1.683, "bond_order": 0.73, "charge": -0.92, "hydrogen_bonds_accepted": 0, "angle_from_the_leaving_atom": 117}, {"atoms": "Si2–Si3", "group": "SiH₃", "length_ang": 2.353, "bond_order": 0.94, "charge": 0.33, "angle_from_the_leaving_atom": 112}, {"atoms": "Si2–O5", "group": "O(O)", "length_ang": 2.314, "bond_order": 0.18, "charge": -0.54, "hydrogen_bonds_accepted": 2, "angle_from_the_leaving_atom": 79}, {"atoms": "Si2–H11", "group": "H", "length_ang": 1.516, "bond_order": 0.84, "charge": -0.22, "angle_from_the_leaving_atom": 104}]}, {"point": "intermediate 1", "what": "an adduct", "molecules": "Si₃H₉O₃⁻ + 3 H₂O", "free_energy_at_25_C_kJ_per_mol": {"ωB97M-V": 14.7, "PBE0-D3(BJ)": 18.4, "r²SCAN-D4": 9.2, "LC-ωPBE-D3(BJ)": 27.7, "CCSD(T)": 19.3, "ωB97M-V in C-PCM": 2.6}, "energy_without_thermal_terms_by_ωB97M-V_kJ_per_mol": -65.2, "centre": "Si2", "centre's_charge": 0.81, "centre's_neighbours": [{"atoms": "Si2–Si4", "group": "SiH₃, which leaves", "length_ang": 2.369, "bond_order": 0.89, "charge": 0.3}, {"atoms": "Si2–O1", "group": "OH", "length_ang": 1.724, "bond_order": 0.64, "charge": -0.88, "hydrogen_bonds_accepted": 1, "angle_from_the_leaving_atom": 125}, {"atoms": "Si2–Si3", "group": "SiH₃", "length_ang": 2.356, "bond_order": 0.92, "charge": 0.3, "angle_from_the_leaving_atom": 115}, {"atoms": "Si2–O5", "group": "O(O)", "length_ang": 1.842, "bond_order": 0.44, "charge": -0.56, "hydrogen_bonds_accepted": 1, "angle_from_the_leaving_atom": 87}, {"atoms": "Si2–H11", "group": "H", "length_ang": 1.568, "bond_order": 0.73, "charge": -0.3, "angle_from_the_leaving_atom": 88}]}, {"point": "saddle 2", "what": "Between the two ends of its descents, Si4–O5 forms, Si2–Si4 breaks, O5–O6 breaks and H10 moves from O1 to O6.", "unstable_mode_per_cm": "302i", "that_mode_mostly_changes": ["O5–O6", "Si4–O5"], "free_energy_at_25_C_kJ_per_mol": {"ωB97M-V": 28.2, "PBE0-D3(BJ)": 21.3, "r²SCAN-D4": -1.5, "LC-ωPBE-D3(BJ)": 52.7, "CCSD(T)": 25.4, "ωB97M-V in C-PCM": 18.0}, "energy_without_thermal_terms_by_ωB97M-V_kJ_per_mol": -47.1, "centre": "Si2", "centre's_charge": 0.94, "centre's_neighbours": [{"atoms": "Si2–Si4", "group": "SiH₃, which leaves", "length_ang": 2.511, "bond_order": 0.66, "charge": 0.23}, {"atoms": "Si2–O1", "group": "OH", "length_ang": 1.744, "bond_order": 0.57, "charge": -0.92, "hydrogen_bonds_accepted": 1, "angle_from_the_leaving_atom": 164}, {"atoms": "Si2–Si3", "group": "SiH₃", "length_ang": 2.37, "bond_order": 0.89, "charge": 0.26, "angle_from_the_leaving_atom": 90}, {"atoms": "Si2–O5", "group": "O(O)", "length_ang": 1.738, "bond_order": 0.62, "charge": -0.59, "hydrogen_bonds_accepted": 0, "angle_from_the_leaving_atom": 70}, {"atoms": "Si2–H11", "group": "H", "length_ang": 1.499, "bond_order": 0.84, "charge": -0.22, "angle_from_the_leaving_atom": 92}], "other_changing_bonds": [{"atoms": "Si4–O5", "length_ang": 2.53, "bond_order": 0.14}, {"atoms": "O5–O6", "length_ang": 1.585, "bond_order": 0.84}]}, {"point": "the products' complex", "molecules": "Si₃H₇O₂⁻ + 4 H₂O", "free_energy_at_25_C_kJ_per_mol": {"ωB97M-V": -530.7, "PBE0-D3(BJ)": -507.4, "r²SCAN-D4": -521.2, "LC-ωPBE-D3(BJ)": -517.8, "CCSD(T)": -539.0, "ωB97M-V in C-PCM": -536.1}, "energy_without_thermal_terms_by_ωB97M-V_kJ_per_mol": -599.8, "centre": "Si2", "centre's_charge": 1.22, "centre's_neighbours": [{"atoms": "Si2–Si4", "group": "SiH₃(O), which leaves", "length_ang": 3.109, "bond_order": 0, "charge": 1.02}, {"atoms": "Si2–O1", "group": "O", "length_ang": 1.603, "bond_order": 0.92, "charge": -1.03, "hydrogen_bonds_accepted": 3}, {"atoms": "Si2–Si3", "group": "SiH₃", "length_ang": 2.358, "bond_order": 0.9, "charge": 0.28}, {"atoms": "Si2–O5", "group": "O(Si)", "length_ang": 1.67, "bond_order": 0.68, "charge": -1.02, "hydrogen_bonds_accepted": 0}, {"atoms": "Si2–H11", "group": "H", "length_ang": 1.493, "bond_order": 0.85, "charge": -0.21}]}], "barrier": {"at_25_C_kJ_per_mol": {"ωB97M-V": 28.8, "PBE0-D3(BJ)": 38.4, "r²SCAN-D4": 33.1, "LC-ωPBE-D3(BJ)": 52.7, "CCSD(T)": 34.1, "ωB97M-V in C-PCM": 26.9}, "range_over_the_methods_kJ_per_mol": 25.8, "that_range_as_percent_of_ωB97M-V's_barrier": 90, "by_ωB97M-V_it_runs": "from the reactants' complex to saddle 2", "its_parts_by_ωB97M-V_kJ_per_mol": {"energy_in_a_vacuum": 1.4, "the_continuum": 20.2, "zero_point_energy": -0.8, "thermal_enthalpy": -3.8, "minus_T_times_entropy": 11.8}, "the_same_rise_by_the_structures'_B3LYP-D4_kJ_per_mol": 39.0}, "rates": [{"celsius": 25, "barrier_by_ωB97M-V_kJ_per_mol": 28.8, "log10_of_the_rate_per_second_with_1_mol_per_L_of_etchant": {"ωB97M-V": 7.7, "PBE0-D3(BJ)": 6.1, "r²SCAN-D4": 7.0, "LC-ωPBE-D3(BJ)": 3.6, "CCSD(T)": 6.8, "ωB97M-V in C-PCM": 8.1}, "log10_of_the_dilute_rate_constant_from_the_separate_reactants_by_ωB97M-V_L_per_mol_s": 7.9}, {"celsius": 80, "barrier_by_ωB97M-V_kJ_per_mol": 40.1, "log10_of_the_rate_per_second_with_1_mol_per_L_of_etchant": {"ωB97M-V": 6.9, "PBE0-D3(BJ)": 6.2, "r²SCAN-D4": 7.4, "LC-ωPBE-D3(BJ)": 3.3, "CCSD(T)": 6.2, "ωB97M-V in C-PCM": 8.0}}], "net_reaction": {"about": "That bond's reaction with the neutral reagent, between separate molecules in the continuum with no explicit water, each at 1 mol/L but for water, which is pure. The path's own products may differ from these, as by taking up water. Against eight measured equilibria, ωB97M-V's net reactions are 28 kJ/mol (109%) too favourable for the four in which HF replaces a borate's OH, and 6 (47%) off on average for the rest.", "smiles": "OO + O[SiH]([SiH3])[SiH3] >> O + O[SiH]([SiH3])O[SiH3]", "free_energy_at_25_C_kJ_per_mol": {"ωB97M-V": -527.4, "PBE0-D3(BJ)": -500.0, "r²SCAN-D4": -514.3, "LC-ωPBE-D3(BJ)": -516.2, "CCSD(T)": -536.5, "ωB97M-V in C-PCM": -529.4}, "energy_without_thermal_terms_by_ωB97M-V_kJ_per_mol": -545.0}, "other_saddles_or_held_points": {"about": "These are the structures' own B3LYP-D4 energies, with no thermal terms, above the reactants' complex. None is on the paths above.", "list": [{"between": ["the reactants' complex", "an intermediate with the bond whole"], "is_a_saddle": true, "energy_kJ_per_mol": 41.3, "changing_bonds_ang": ["Si–O 2.41"]}, {"between": ["intermediate 1", "an intermediate with the bond whole"], "is_a_saddle": true, "energy_kJ_per_mol": 48.7, "changing_bonds_ang": ["Si–O 2.96", "Si–O 2.15"]}, {"between": ["the products' complex", "an intermediate with the bond whole"], "is_a_saddle": true, "energy_kJ_per_mol": 59.0, "changing_bonds_ang": ["Si–Si 2.43", "Si–O 2.62", "O–O 1.65"]}]}, "starts_in_the_search": 8709, "series": ["Si(SiH₃)–SiH₃, with H or OH on the centre, in which what changes is the number of OH groups on the centre", "SiH(SiH₃)(OH)–SiH₃ with each etchant"], "structures_ang": {"the separate cluster": ["O -0.884 -1.201 -1.616", "Si -0.354 0.138 -0.758", "Si -1.498 0.364 1.288", "Si 1.972 0.069 -0.392", "H -0.777 -2.074 -1.207", "H -0.682 1.289 -1.640", "H -1.045 1.600 1.982", "H -2.969 0.446 1.080", "H -1.213 -0.800 2.169", "H 2.719 -0.046 -1.674", "H 2.406 1.311 0.303", "H 2.326 -1.096 0.463"], "the reactants' complex": ["O -1.034 -0.306 -0.194", "Si -0.776 0.911 0.846", "Si 1.144 0.586 2.183", "Si -0.540 2.986 -0.254", "O 0.472 -0.463 -2.287", "O 1.754 -0.067 -1.747", "O -3.378 -0.473 -1.440", "O 2.294 -2.306 -0.323", "O -0.253 -2.706 0.528", "H -0.143 -0.374 -1.479", "H -1.914 1.086 1.810", "H 1.128 -0.734 2.876", "H 2.401 0.649 1.387", "H 1.234 1.639 3.235", "H -1.724 3.298 -1.106", "H -0.389 4.103 0.723", "H 0.656 3.007 -1.141", "H 2.029 -0.873 -1.230", "H -2.497 -0.393 -0.972", "H -3.351 0.208 -2.128", "H 2.830 -2.115 0.462", "H 1.387 -2.512 0.027", "H -0.717 -3.346 -0.032", "H -0.611 -1.804 0.256"], "saddle 1": ["O 2.255 -1.610 0.644", "Si 1.938 -0.485 -0.566", "Si 0.287 -0.834 -2.205", "Si 2.172 1.784 -0.012", "O 0.044 -0.146 0.720", "O 0.299 -0.368 2.142", "O -1.700 1.840 0.631", "O -3.757 -0.035 0.234", "O -1.800 -2.053 0.451", "H 1.660 -1.492 1.410", "H 3.164 -0.796 -1.402", "H -1.010 -0.148 -1.963", "H -0.006 -2.285 -2.391", "H 0.809 -0.332 -3.511", "H 1.997 1.987 1.456", "H 3.493 2.384 -0.367", "H 1.134 2.606 -0.696", "H 0.702 0.472 2.429", "H -1.003 1.117 0.645", "H -1.482 2.379 -0.144", "H -3.173 -0.822 0.306", "H -3.126 0.712 0.342", "H -1.812 -2.516 1.302", "H -1.082 -1.360 0.544"], "intermediate 1": ["O 1.466 0.951 -0.034", "Si 0.998 -0.366 -1.043", "Si 2.121 -2.430 -0.870", "Si -0.724 -0.288 -2.669", "O -0.316 -0.791 0.177", "O 0.163 -1.194 1.501", "O -1.839 2.516 2.461", "O -2.460 0.803 0.452", "O 0.669 1.301 2.519", "H 0.992 1.372 1.588", "H 1.987 0.123 -2.157", "H 2.457 -2.919 -2.243", "H 1.404 -3.552 -0.193", "H 3.435 -2.297 -0.167", "H -0.985 1.125 -3.082", "H -0.203 -0.975 -3.891", "H -2.061 -0.889 -2.388", "H 2.198 1.458 -0.411", "H -2.161 1.889 1.763", "H -2.344 2.290 3.257", "H -3.227 0.222 0.559", "H -1.677 0.192 0.366", "H 0.293 -0.327 1.966", "H -0.188 1.786 2.539"], "saddle 2": ["O 1.233 -1.566 0.026", "Si -0.050 -1.117 1.118", "Si -1.798 -1.306 -0.473", "Si -1.565 0.160 2.660", "O 0.781 0.285 1.722", "O 2.291 0.484 1.284", "O 1.877 2.554 -0.452", "O 0.233 1.554 -2.388", "O 1.202 -0.979 -2.594", "H 2.033 -1.047 0.261", "H -0.057 -2.320 2.011", "H -1.568 -2.231 -1.625", "H -3.064 -1.752 0.178", "H -2.103 0.027 -1.079", "H -2.836 -0.616 2.881", "H -1.065 0.417 4.048", "H -2.042 1.496 2.173", "H 1.399 3.269 -0.005", "H 2.168 1.249 0.662", "H 1.250 2.222 -1.146", "H -0.675 1.473 -2.056", "H 0.540 0.617 -2.508", "H 0.630 -1.609 -3.058", "H 1.187 -1.264 -1.639"], "the products' complex": ["O -0.407 -0.865 0.414", "Si 1.187 -0.953 0.555", "Si 2.178 -1.596 -1.486", "Si 1.567 2.128 0.724", "O 1.853 0.526 0.953", "O -2.759 2.136 0.192", "O -1.837 0.428 2.227", "O -1.831 -3.011 -0.288", "O -1.345 0.539 -1.644", "H -0.962 -0.001 -0.891", "H 1.627 -1.859 1.657", "H 3.662 -1.714 -1.393", "H 1.882 -0.594 -2.550", "H 1.661 -2.911 -1.964", "H 0.510 2.606 1.649", "H 2.824 2.864 0.999", "H 1.138 2.391 -0.673", "H -2.493 1.615 0.983", "H -1.206 0.900 2.791", "H -1.268 -0.082 1.575", "H -1.801 -3.027 -1.255", "H -1.285 -2.214 -0.033", "H -0.592 1.032 -2.002", "H -2.303 1.662 -0.540"]}, "run_times": ["search by a learned potential (OrbMol-v2) plus a model of solvation (24 atoms): 601 s on 32 vCPUs (AMD EPYC).", "convergence of saddles, with the descents to their ends, by B3LYP-D4 in C-PCM water, in PySCF, 5 runs (24 atoms): 426 to 867 s each on 8 vCPUs (AMD EPYC, Intel Xeon).", "relaxation of the lowest candidates by B3LYP-D4 in C-PCM water, in PySCF, 3 runs (24 atoms): 391 to 396 s each on 8 vCPUs (AMD EPYC, Intel Xeon).", "vibrations by B3LYP-D4 in C-PCM water, in PySCF, 5 runs (24 atoms): 509 to 544 s each on 16 vCPUs (AMD EPYC, Intel Xeon).", "search by a learned potential (OrbMol-v2) plus a model of solvation, 3 runs (12 to 13 atoms): 17 to 329 s each on 16 vCPUs (AMD EPYC).", "relaxation of the lowest candidates by B3LYP-D4 in C-PCM water, in PySCF, 5 runs (3 to 13 atoms): 17 to 139 s each on 4 vCPUs (AMD EPYC).", "vibrations by B3LYP-D4 in C-PCM water, in PySCF, 5 runs (3 to 13 atoms): 7 to 256 s each on 4 vCPUs (AMD EPYC).", "search by a learned potential (OrbMol-v2) plus a model of solvation, 2 runs (3 to 4 atoms): 10 to 60 s each on 4 vCPUs (AMD EPYC).", "def2-TZVPD single points in PySCF, in four functionals in SMD water, and in ωB97M-V also in C-PCM and a vacuum, 10 runs (3 to 24 atoms): 18 to 634 s each on 4 vCPUs (AMD EPYC, Intel Xeon)."]}